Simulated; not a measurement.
{"step": "MoO(acac)* → MoO* + acac*", "abbreviations": {"acac": "acetylacetonate, C5H7O2"}, "face": "Mo(111)", "about": "Part of a network of reactions for the thermal atomic layer deposition of Mo on itself. The slab was cut from the crystal at rev-vdW-DF2's lattice (a = 3.149 Å), and is 9.7 Å thick, with its lowest 50% of atoms held. In rev-vdW-DF2 its surface energy is 8% above that of the lowest face that was tried, (110). In rev-vdW-DF2's tests of this slab with Cl, CO and an adatom, a finer k-mesh than the energies' moved an energy of adsorption by up to 0.03 eV (1.5%), a wider cell (where the site was the same) by 0.010 eV (0.6%), and more held layers by 0.06 eV (3.7%), where the percentages are of those energies' mean size.", "method": "Plane-wave PAW DFT in our DFT code. rev-vdW-DF2 made the structures and vibrations, from starts that learned potentials proposed, and r²SCAN+rVV10, optB88-vdW and RPBE are single points on those structures. optB88-vdW is close kin to rev-vdW-DF2, so their agreement shows little, and RPBE has no dispersion, so it binds large fragments too weakly. A star marks what is adsorbed. Each fragment is alone in its cell on a clean face, where a film that grows is crowded and rough. Energies are electronic, with no zero-point energy unless they say so. The slab is Mo84, with its lowest 42 atoms held, in a cell of 1.20 nm² by 27.5 Å, with a dipole correction. Its k-mesh is 2×2 shifted for structures and 3×3 shifted for energies, which are extrapolated from a Gaussian smearing of 0.2 eV. Each energy had a search for lower electronic states. rev-vdW-DF2's also tested for a magnet, and the other methods have spin only where it found one. Wavenumbers are with the slab held still, so by the reduced mass the stretch of a bond to one of its atoms is too low, by up to about half where that atom is much the lighter. Reactants and products are each at their lowest found, and apart, from runs that aren't among those timed here. Atoms count as bonded within 1.22 times the sum of their covalent radii plus 0.1 Å, and hollows of different stacking aren't told apart.", "search": "The learned potential PET-MAD began 32 scans, and refined the lowest. Another learned potential climbed from 32 copies of the lowest tops. DFT tried 2 of the lowest paths, and a lower one may exist. Moves between sites and conformers are taken to be faster than the step. One calculator jumped between all these structures, which is the likely cause of any warning on its trajectory's energy.", "known_errors": ["Against 15 barriers of small molecules on Ru, Rh, Ir and NiAl, derived from measurements (three are those of functionals that match molecular beams, one of them RPBE), the mean absolute error was 0.41 eV (46% of the mean size) in rev-vdW-DF2, 0.50 (55%) in r²SCAN+rVV10, 0.35 (39%) in optB88-vdW and 0.16 (18%) in RPBE. On average rev-vdW-DF2 put the 7 from the gas 0.56 eV (77%) too low, the 5 splittings on the surface 0.29 eV (31%) too low and the 3 recombinations 0.28 eV (22%) too high. In rev-vdW-DF2, 29 differences between them of over 0.2 eV (0.87 on average) were 58% off, and 86% had the right sign. So rev-vdW-DF2 missed our pass mark (0.2 eV and 25%, with differences under 50% off and 85% right in sign). RPBE met it. Trends between faces are barely tested. No measured case had a halogen, a precursor or a large ligand, or was on Mo or a silicide.", "In all 26 whole reactions that were checked against tabulated enthalpies (of metal halides, carbonyls and RuO₄), all four methods put the way from the gaseous precursor to the film too far uphill, by a mean 1.6 to 1.9 eV a molecule (47% to 57% of the mean size). Their spread doesn't show this error, and how it's shared among the steps is unknown.", "A random 162 steps were searched again on PET-MAD alone, about three times as hard and from another seed. In rev-vdW-DF2 its top was over 0.1 eV lower (about 14% of a typical barrier) in 24, and that much higher in 11. Only 10 of the lower ones were converged saddles that lead to the products, and those were at most 0.5 eV lower.", "As a test of the program alone, VASP made r²SCAN+rVV10 single points on the same structures for 1099 steps of smaller fragments without spin. Its barriers differed from our DFT code's by a mean 0.004 eV (0.6% of their mean size), and by at most 0.03."], "outcome": "On the lowest proposed path DFT couldn't converge this step's saddle, so the barrier is only an estimate, which may be too high or too low. The top is no stationary point: DFT relaxed it with its reacting coordinates held where PET-MAD's path was highest, and with springs on any other bond within the adsorbate that was about to part. ", "reaction_energy_eV": {"rev-vdW-DF2": -0.01, "r²SCAN+rVV10": 0.03, "optB88-vdW": -0.01, "RPBE": -0.22, "range": "0.25 eV, of values near zero (0.04 eV without RPBE)", "signs": "too near zero to tell"}, "in_rev-vdW-DF2": {"apart": {"MoO(acac)*": "Mo to 7 Mo; C to 2 Mo; O to 1 Mo (×2); C to 1 Mo (×2); O to 2 Mo", "MoO*": "Mo to 7 Mo; O to 1 Mo", "acac*": "C to 2 Mo (×2); O to 2 Mo (×2); C to 1 Mo"}, "at_the_top": {"bonds_to_the_slab_Å": {"Mo1–Mo(s)": [2.48, 2.64, 2.67, 2.74, 2.99, 3.0, 3.14], "O7–Mo(s)": [2.03], "C8–Mo(s)": [2.53], "C10–Mo(s)": [2.28], "O15–Mo(s)": [2.15, 2.42, 2.51], "O16–Mo(s)": [1.94]}, "own_bonds_Å": {"C2–C6": 1.5, "C6–O7": 1.31, "C6–C8": 1.41, "C8–C10": 1.44, "C10–C11": 1.5, "C10–O15": 1.35, "Mo1–O16": 1.94}, "bader_charge_e": -1.73, "bader_charges_e": {"Mo1": 0.45, "C2": -0.01, "C6": 0.69, "O7": -1.17, "C8": -0.14, "C10": 0.43, "C11": 0.04, "O15": -1.13, "O16": -1.02}, "work_function_eV": {"clean": 4.27, "with_it": 3.91}, "d_band_centre_of_the_bonded_atoms_when_clean_eV": -0.16, "largest_move_of_a_slab_atom_Å": 0.24, "wavenumbers_cm-1": "77i 81 96 109 121 141 146 171 185 190 199 216 233 243 285 355 363 391 405 502 531 605 620 773 842 893 954 971 988 1004 1135 1214 1249 1309 1333 1346 1378 1406 1416 1425 1464 2672 2901 2951 2973 3025 3029 3056", "structure_Å": "Mo1 0.00 0.00 0.91; C2 0.36 5.46 2.76; H3 -0.42 5.75 2.00; H4 -0.23 5.30 3.68; H5 1.08 6.26 2.92; C6 0.98 4.17 2.31; O7 0.12 3.27 1.91; C8 2.37 3.98 2.43; H9 2.89 4.76 2.99; C10 3.15 2.81 2.14; C11 4.24 2.35 3.07; H12 4.95 1.70 2.53; H13 3.80 1.76 3.89; H14 4.78 3.20 3.51; O15 2.67 1.90 1.27; O16 -1.08 -1.26 1.91; Mo(s) 0.03 0.07 -1.57; Mo(s) 1.75 2.07 -0.67; Mo(s) -2.48 0.56 -0.69; Mo(s) 0.91 -2.36 -0.69; Mo(s) -1.66 -1.91 0.18; Mo(s) -0.69 2.49 0.22; Mo(s) 2.60 -0.32 0.10; Mo(s) 3.48 3.89 0.16"}}, "run_times": ["a search for a fragment's poses with the learned potential PET-MAD (100 atoms): 889 s on 16 vCPUs (Intel Xeon).", "a search for a step's saddles with the learned potential PET-MAD (100 atoms): 1,551 s on 16 vCPUs (AMD EPYC).", "rev-vdW-DF2 search for a saddle and its ends in our DFT code, with the learned potential PET-MAD choosing the steps (100 atoms): 4,425 s on 16 vCPUs (AMD EPYC).", "rev-vdW-DF2 relaxation of a slab in our DFT code (84 atoms): 71 s on 16 vCPUs (Intel Xeon).", "rev-vdW-DF2 single point on a slab in our DFT code, with a search for lower electronic states, 3 runs (84 to 100 atoms): 73 to 659 s each on 16 vCPUs (AMD EPYC, Intel Xeon).", "r²SCAN+rVV10 single point on a slab in our DFT code, with a search for lower electronic states, 2 runs (84 to 100 atoms): 220 to 379 s each on 16 vCPUs (AMD EPYC).", "optB88-vdW single point on a slab in our DFT code, with a search for lower electronic states, 2 runs (84 to 100 atoms): 70 to 102 s each on 16 vCPUs (AMD EPYC).", "RPBE single point on a slab in our DFT code, with a search for lower electronic states, 2 runs (84 to 100 atoms): 80 to 90 s each on 16 vCPUs (AMD EPYC).", "searches for saddles and their ends with a learned potential, and not DFT (100 atoms): 48 s on one shared H100.", "rev-vdW-DF2 force constants of an adsorbate by finite differences in our DFT code, 3 runs (100 atoms): 851 to 2,946 s each on 16 vCPUs (AMD EPYC, Intel Xeon)."]}